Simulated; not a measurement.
{"formula": "AgZn2InS4", "space_group": "I-42m", "property": "Seebeck coefficient against doping and temperature", "of": {"carriers": "holes"}, "method": {"name": "Boltzmann equation at a constant relaxation time, on HSE06's bands with spin–orbit coupling, as our own script fitted them to its levels and r²SCAN's", "program": "The DFT code and BoltzTraP2 26.3.1"}, "notes": ["BoltzTraP2 interpolated the bands from 157 k-points that symmetry leaves distinct, and misses further points near the edges by about 2 meV.", "Each mass is that of one parabolic band with as many holes and the same conductivity or Seebeck coefficient.", "The values without an axis are for grains of all orientations side by side.", "While one sign of carrier conducts, the coefficient depends on how the relaxation time changes with energy, and not on its length. The second set of values has scattering in proportion to the density of states, which in doped crystals missed measurements by more, nearly always falling short, and sometimes had the wrong sign.", "Doping only moves the Fermi level in the static crystal's bands, which is crude at 10²¹ per cm³. Phonon drag and polarons are left out, and whether the crystal can be so doped or so heated isn't calculated.", "The remaining notes are on the crystal's structure and ground state.", "r²SCAN puts Cu's and Ag's filled d levels too high, so such a compound's gap is typically 0.6 to 1.1 eV too narrow, and can close."], "caution": "Some of these results are doubtful; see the notes after them.", "structure": {"cell": {"a": 5.588, "c": 11.236}, "sites": [["Ag", "2a", 0, 0, 0], ["Zn", "4d", 0, 0.5, 0.25], ["In", "2b", 0, 0, 0.5], ["S", "8i", 0.2455, 0.2455, 0.3637]], "relaxed_in": "r²SCAN", "starting_structure": "a calculated one, made by putting other elements into a structure from the Materials Project or the Crystallography Open Database and relaxing it with the learned potential PET-OMat"}, "values": {"net_doping_per_cm3": [1e+18, 1e+19, 1e+20, 1e+21], "seebeck_coefficient_microvolt_per_K": {"300 K": [565, 368, 186, 76], "600 K": [684, 486, 295, 138], "900 K": [752, 554, 358, 180]}, "seebeck_coefficient_with_scattering_by_density_of_states_microvolt_per_K": {"300 K": [492, 296, 120, 26], "600 K": [596, 398, 208, 64], "900 K": [663, 465, 270, 103]}, "seebeck_coefficient_by_axis_microvolt_per_K": {"a": {"300 K": [564, 368, 185, 74], "600 K": [682, 484, 292, 136], "900 K": [750, 552, 357, 179]}, "c": {"300 K": [565, 369, 190, 80], "600 K": [690, 493, 301, 141], "900 K": [756, 558, 362, 181]}}, "conductivity_over_relaxation_time_1e18_per_ohm_m_s": {"300 K": [0.036, 0.36, 3.4, 28], "600 K": [0.03, 0.3, 3.0, 26], "900 K": [0.026, 0.26, 2.6, 23]}, "conductivity_over_relaxation_time_by_axis_1e18_per_ohm_m_s": {"a": {"300 K": [0.038, 0.38, 3.7, 29], "600 K": [0.032, 0.32, 3.1, 27], "900 K": [0.028, 0.27, 2.7, 24]}, "c": {"300 K": [0.03, 0.3, 2.9, 25], "600 K": [0.027, 0.27, 2.6, 24], "900 K": [0.024, 0.24, 2.3, 22]}}, "fermi_level_below_the_valence_band_top_eV": {"300 K": [-0.1, -0.04, 0.03, 0.17], "600 K": [-0.27, -0.15, -0.03, 0.14], "900 K": [-0.47, -0.29, -0.11, 0.1]}, "conductivity_mass_in_electron_masses": {"300 K": [0.79, 0.79, 0.83, 1.0], "600 K": [0.93, 0.93, 0.95, 1.1], "900 K": [1.1, 1.1, 1.1, 1.2]}, "seebeck_mass_in_electron_masses": {"300 K": [1.7, 1.7, 1.8, 2.6], "600 K": [2.2, 2.2, 2.3, 2.7], "900 K": [2.5, 2.5, 2.5, 2.7]}, "highest_power_factor_over_relaxation_time_1e10_W_per_m_K2_s": {"300 K": 16, "600 K": 49, "900 K": 76}, "doping_at_that_power_factor_per_cm3": {"300 K": 1e+21, "600 K": 1e+21, "900 K": 1e+21}, "seebeck_coefficient_at_that_power_factor_microvolt_per_K": {"300 K": 76, "600 K": 138, "900 K": 180}, "with_a_coefficient_of_at_least_100_microvolt_per_K": {"highest_power_factor_over_relaxation_time_1e10_W_per_m_K2_s": {"300 K": 15}, "doping_at_that_power_factor_per_cm3": {"300 K": 5e+20}, "seebeck_coefficient_at_that_power_factor_microvolt_per_K": {"300 K": 101}}, "gap_of_these_bands_eV": 2.17}, "ground_state": {"method": "r²SCAN", "program": "dft", "energy_above_hull_meV_per_atom": 18, "magnetic_order": "none"}, "notes_on_the_results": {"notes": ["The bands are r²SCAN's, corrected by a fit to HSE06's own levels at 44 k-points. Near the edges the fit misses a point that is left out of it by about 2 meV, on average.", "The bands have a gap of 2.17 eV, against a gap of 1.51 eV in r²SCAN with spin–orbit coupling.", "Within 0.3 eV of their top, the valence bands have maxima at Γ (one valley, shared by 2 bands) and at Γ (one valley, 0.19 eV lower).", "The highest power factor is sought among the dopings of 10¹⁷ to 10²¹ per cm³ that give the coefficient the carriers' own sign, and leave the Fermi level within 0.5 eV of the gap. At 300, 600 and 900 K it is still rising at one of those limits. At 300 K its coefficient is under 100 μV/K in size, so the carriers' own conduction of heat would leave a poor thermoelectric."], "on_the_method": {"known_error": "In our only tests with gaps over 1 eV in r²SCAN, on three oxides and TiCoSb, whose gaps reach 2.2 eV, it fell short of all 14 measured coefficients, typically by a third."}}, "run_times": {"this_property": ["r²SCAN+SOC single point with band energies, 3 runs (8 atoms, 75 k-points): from 14 s (bands at 30 k-points) to 30 s (bands at 93 k-points) on 16 vCPUs (AMD EPYC), summing to 66 s.", "r²SCAN+SOC single point with band energies, 3 runs (8 atoms, 75 k-points): from 14 s (bands at 4 k-points) to 21 s (bands at 8 k-points) on 4 vCPUs (AMD EPYC), summing to 55 s.", "Gaussian-process model of a hybrid's correction to the bands, 3 runs: 2 to 3 s each on 4 vCPUs (AMD EPYC), summing to 7 s.", "HSE06+SOC single point with band energies, 2 runs (8 atoms, 32 k-points, light settings): 2.4 min (bands at 16 k-points) and 3.1 min (bands at 20 k-points) on 16 vCPUs (AMD EPYC).", "BoltzTraP2, band interpolation and Boltzmann transport (8 atoms, 8 bands, 157 irreducible k-points): 16 s on 4 vCPUs (AMD EPYC).", "BoltzTraP2, band interpolation and search for valleys (8 atoms, 8 bands, 157 irreducible k-points): 16 s on 4 vCPUs (AMD EPYC).", "Together these used 1.9 vCPU-hours."]}}